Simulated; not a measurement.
{"formula": "MnPd14Pt", "space_group": "Amm2", "property": "magnetocrystalline anisotropy and orbital moments", "method": {"name": "r²SCAN with spin–orbit coupling, in the projected form, by second variation, summed by tetrahedra", "program": "dft", "known_error": "On 20 ferromagnetic metals in our tests, given their measured structures and orders, it had the measured easy direction for 16 and the anisotropy constant within a factor of two for 10, but another order can reverse its sign. r²SCAN has no unique form for spins that can tilt. On 60 random magnets with small cells, in the DFT code but with smearing, older PAW data and coarser k-meshes, the spin–orbit part in its multicollinear form, which we trust less, differed from the projected form's by a median of 21%, and had the other sign for 6. In the projected form, second variation came within 10% of self-consistent runs for 56 of the 58 of those that had both."}, "notes": ["The anisotropy field is 2K/M, the magnetic hardness is √(K/μ₀M²), and the bound on the energy product is for a coercivity as large as that field.", "With so heavy an element, second variation can be a third off a self-consistent result.", "The anisotropy is for 0 K, and includes the dipolar energy. We haven't tested the orbital moments against measurements.", "An element's sites are numbered as they come in the structure.", "The remaining notes are on the crystal's structure and ground state.", "r²SCAN can give a metal moments that are too large, or that the real one lacks, and can choose the wrong order."], "values": {"anisotropy_constant_MJ_per_m3": 0.9, "anisotropy_energy_meV_per_magnetic_atom": 1.4, "easy_axis": "a", "hard_axis": "b", "direction_is_clear_of_the_k_point_error": true, "anisotropy_field_T": 4.7, "magnetic_hardness_parameter": 2.2, "bound_on_the_energy_product_kJ_per_m3": 47, "spin_magnetisation_T": 0.48, "orbital_moments_μB": {"spins along a": {"Mn": 0.019, "Pd1": 0.054, "Pd2": 0.045, "Pd3": 0.05, "Pd4": 0.051, "Pd5": 0.017, "Pd6": 0.049, "Pd7": 0.044, "Pt": 0.132}, "spins along c": {"Mn": 0.019, "Pd1": 0.045, "Pd2": 0.061, "Pd3": 0.04, "Pd4": 0.047, "Pd5": 0.042, "Pd6": 0.054, "Pd7": 0.034, "Pt": 0.14}}}, "structure": {"cell": {"a": 9.083, "b": 5.521, "c": 9.562}, "sites": [["Mn", "2a", 0, 0, 0], ["Pd", "2b", 0.5, 0, 0.1661], ["Pd", "2b", 0.5, 0, 0.666], ["Pd", "4c", 0.2491, 0, 0.8342], ["Pd", "4c", 0.2496, 0, 0.3336], ["Pd", "4d", 0, 0.2499, 0.2512], ["Pd", "4e", 0.5, 0.2497, 0.9163], ["Pd", "8f", 0.2472, 0.2489, 0.0827], ["Pt", "2a", 0, 0, 0.4997]], "relaxed_in": "r²SCAN", "starting_structure": "a calculated one from the Alexandria database"}, "ground_state": {"method": "r²SCAN", "program": "dft", "energy_above_hull_meV_per_atom": 15, "magnetic_order": "ferromagnetic"}, "notes_on_the_results": {"notes": ["Spin–orbit coupling is added to the collinear state by second variation. In r²SCAN the spin moments within atomic spheres are Mn 4.22, Pd1 0.42, Pd2 0.35, Pd3 0.39, Pd4 0.39, Pd5 0.37, Pd6 0.43, Pd7 0.39, Pt 0.46 μB. The magnetic atoms are taken to be those of Mn.", "The easiest direction is a. Spins along c cost 1.35 meV per magnetic atom more, and along b, the hardest, 2.64. The barrier between the first two is K = 0.90 MJ/m³, to within about 0.07 from the k-points and how they are summed.", "In meV per magnetic atom, the energy along c less that along a is made of +1.57 from spin–orbit coupling in second variation with smearing, −0.20 from removing the smearing and −0.02 from the dipolar fields between the atoms (without a sample's shape). Half the change in each element's spin–orbit energy is Mn −0.08, Pd −1.32, Pt +2.84. That splits what two elements cause together equally between them, and would add up to the first part if second order were exact.", "Orbital moments are means over a site's atoms, projected on orthogonalised (Löwdin) atomic orbitals, in second variation, and positive where parallel to the atom's spin.", "The dipolar part is summed over the spin density of the run without spin–orbit coupling. It leaves out each atom's field on itself, taking an atom to be all the points that lie nearest to it.", "In its projected form, r²SCAN sees the spin density only along the direction that is being tested, so a tilt of the spins away from that direction has no exchange field.", "The finest k-mesh has 4,860 points. The directions' energies are summed on it by tetrahedra, which have no smearing but converge more slowly with the k-mesh. The density, the spin and orbital moments and the elements' shares have a Gaussian smearing of 0.1 eV. The PAW data and the cutoff, of 627 eV, are the defaults of the DFT code."]}, "run_times": {"this_property": ["r²SCAN single point (16 atoms, 180 k-points, spin-polarised): 93 s on 8 vCPUs (Intel Xeon).", "NumPy and SciPy, dipolar sum over the spin density: 10 s on 8 vCPUs (Intel Xeon).", "r²SCAN single point with force-theorem magnetic anisotropy, continued from the converged state, 2 runs (16 atoms, 180 k-points, spin-polarised): 12 min (1,440-point k-mesh for the non-self-consistent bands) and 29 min (4,860-point k-mesh for the non-self-consistent bands) on 8 vCPUs (Intel Xeon).", "Together these used 5.8 vCPU-hours."]}}